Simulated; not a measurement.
{"formula": "BaMn2Ti2O7", "space_group": "Imm2", "property": "magnetocrystalline anisotropy and orbital moments", "method": {"name": "r²SCAN with spin–orbit coupling, in the projected form, by second variation, without the spins' canting", "program": "dft", "known_error": "On insulators with first-row d³ or high-spin d⁵ ions in our tests, it missed the measured anisotropy by up to 0.35 meV per magnetic atom. On eight of those in the DFT code, second variation missed by up to 0.13 meV, which was half of that crystal's measured value, and gave the wrong sign for one with a tiny anisotropy. r²SCAN has no unique form for spins that can tilt. On 60 random magnets with small cells, in the DFT code but with older PAW data and coarser k-meshes, the spin–orbit part in its multicollinear form, which we trust less, differed from the projected form's by a median of 21%, and had the other sign for 6."}, "notes": ["These values belong to the calculated collinear order, which may well not be the real one, and another order would have others.", "In the calculated order, spins are opposed in all of the Mn–Mn pairs at 3.27 Å and in none at 3.89 Å. The real crystal's pattern can be another.", "The anisotropy is for 0 K, and includes the dipolar energy.", "An element's sites are numbered as they come in the structure.", "The remaining notes are on the crystal's structure and ground state.", "In our tests on oxides of divalent Mn or Ni, the gap in r²SCAN with a U was mostly too narrow, by up to 1.8 eV.", "r²SCAN+U can choose the wrong magnetic order, or give one to a crystal that really has none."], "caution": "Some of these results are doubtful; see the notes after them.", "values": {"anisotropy_constant_MJ_per_m3": 0.13, "anisotropy_energy_meV_per_magnetic_atom": 0.067, "easy_axis": "b", "hard_axis": "c", "direction_is_clear_of_the_known_error": false}, "structure": {"cell": {"a": 3.892, "b": 15.93, "c": 5.184}, "sites": [["Ba", "2a", 0, 0, 0], ["Mn", "4d", 0, 0.2626, 0.4666], ["Ti", "4d", 0, 0.3882, 0.9871], ["O", "2b", 0, 0.5, 0.8574], ["O", "4d", 0, 0.1176, 0.4253], ["O", "4d", 0, 0.2725, 0.8643], ["O", "4d", 0, 0.3883, 0.3318]], "relaxed_in": "r²SCAN+U (U = 1.7 eV on Mn and 1.4 eV on Ti)", "starting_structure": "a calculated one from the Alexandria database"}, "ground_state": {"method": "r²SCAN+U", "program": "dft", "energy_above_hull_meV_per_atom": 47, "magnetic_order": "antiferromagnetic"}, "notes_on_the_results": {"notes": ["Spin–orbit coupling is added to the collinear state by second variation. In r²SCAN the spin moments within atomic spheres are Mn ±4.02, O2 ±0.04 μB. This calculation leaves out the U, so its moments and gap differ from the ground state's. Without spin–orbit coupling, and on a rough k-mesh, the gap is about 1.5 eV.", "The easiest direction comes out as b. Spins along a cost 0.067 meV per magnetic atom more, and along c, the hardest, 0.176. The barrier between the first two is K = 0.134 MJ/m³. In our tests on insulators semilocal functionals have missed by as much as this K, so which direction is easiest is in some doubt.", "In meV per magnetic atom, the energy along a less that along b is made of +0.049 from spin–orbit coupling in second variation and +0.018 from the dipolar fields between the atoms (without a sample's shape). Half the change in each element's spin–orbit energy is Ba +0.003, Mn +0.037, Ti +0.010, O −0.001. That splits what two elements cause together equally between them, and would add up to the first part if second order were exact.", "Orbital moments projected on orthogonalised (Löwdin) atomic orbitals are all under 0.002 μB.", "The dipolar part is summed over the spin density of the run without spin–orbit coupling. It leaves out each atom's field on itself, taking an atom to be all the points that lie nearest to it. With touching spheres as the atoms, it would be +0.021 meV per magnetic atom, in place of +0.018.", "In its projected form, r²SCAN sees the spin density only along the direction that is being tested, so a tilt of the spins away from that direction has no exchange field. Symmetry lets the spins cant when they lie along some of these directions. The projected form leaves out the energy of that canting, which can exceed the whole anisotropy, and reverse its sign. Second variation in the multicollinear form, which includes canting but can also give an ion a false anisotropy, above all one of spin ½, would make the whole energy along a less that along b +0.069 meV per magnetic atom, in place of +0.067.", "The finest k-mesh has 512 points, with a smearing of 0.05 eV. The directions are compared by their free energies at that smearing. The PAW data and the cutoff, of 594 eV, are the defaults of the DFT code."]}, "run_times": {"this_property": ["r²SCAN single point (12 atoms, 64 k-points, spin-polarised): 36 s on 4 vCPUs (Intel Xeon).", "NumPy and SciPy, dipolar sum over the spin density: 12 s on 4 vCPUs (Intel Xeon).", "r²SCAN single point with force-theorem magnetic anisotropy, continued from the converged state, 3 runs (12 atoms, 64 k-points, spin-polarised): from 86 s to 6.7 min (512-point k-mesh for the non-self-consistent bands) on 4 vCPUs (Intel Xeon), summing to 14 min.", "Together these used 58 vCPU-minutes."]}}